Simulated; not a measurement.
{"film": "Rh", "face": "Rh(111)", "precursor": "Rh(acac)(CO)2", "co_reactants": ["SiH4"], "abbreviations": {"Hacac": "acetylacetone (enol), C5H8O2", "acac": "acetylacetonate, C5H7O2"}, "about": "A calculated cycle of thermal atomic layer deposition (ALD), in growth on one face of the film itself, so it says nothing of nucleation on another material. Its values are calculated, and use a measurement only where they say so. The precursor and the process may never have been tried, and volatility wasn't calculated. * marks an adsorbed species, (g) a gas and (s) a solid. Formulas show which atoms are joined, and no multiple bonds.", "caveat": "In rev-vdW-DF2's tests of this slab with Cl, CO and an adatom, a finer k-mesh than the energies' moved an energy of adsorption by up to 0.01 eV (0.6%), a wider cell (where the site was the same) by 0.04 eV (2.1%), and more held layers by 0.06 eV (3.0%), where the percentages are of those energies' mean size. The clean slab has no moment in rev-vdW-DF2, but r²SCAN+rVV10 has a magnetic state that is 3 meV an atom lower, which isn't used.", "series": ["Thermal ALD on Rh(111) with SiH4, in which the metal's precursor changes", "Thermal ALD on Rh(111) from Rh(acac)(CO)2, in which the co-reactant changes", "Thermal ALD from Rh(acac)(CO)2 and SiH4, in which the film or its face changes"], "conditions": "Rh(acac)(CO)2 at 10 Pa for 2 s, then SiH4 at 100 Pa for 10 s, each followed by 5 s in vacuum.", "method": {"slab": "The slab was cut from the crystal at rev-vdW-DF2's lattice (a = 3.811 Å), and is 6.6 Å thick, with its lowest 50% of atoms held.", "dft": "Plane-wave PAW DFT in our DFT code. Each adsorbed fragment and each step was calculated alone on a slab about 11 to 14 Å wide. Learned potentials proposed poses and paths, and rev-vdW-DF2 gave the structures and the adsorbates' harmonic vibrations. r²SCAN+rVV10, optB88-vdW and RPBE are single points on those. optB88-vdW is close kin to rev-vdW-DF2, so their agreement shows little. RPBE has no dispersion, and can leave a molecule unbound on those structures, which acts as a false barrier to its landing, so its kinetics means little for bulky precursors.", "network": "The steps were listed by rule: the loss of each ligand, the scissions of small fragments, chosen transfers of H and of ligands, and the ways to volatile products. A step outside that list may be faster. A metal complex or silane that any of our cycles doses is taken only in the pose in which it lands, even where a step makes it on the face. Some have a form that is lower by 0.2 to about 2 eV, so such a step can be far too slow. A larger ligand breaks down only by the one or two routes that a rough search with the learned potential PET-MAD found easiest, and takes H in one order. That choice matters: for one Ru precursor, adding other cycles' carbon fragments cut the growth 7 to 600 times, and the precursor's own deposition thousands of times.", "rates": "Harmonic transition-state theory, on the adsorbates' own modes less a saddle's lowest, with those under 50 cm⁻¹ raised to that, and ideal gases with their full entropy. There's no tunnelling, and equivalent paths count once. Diffusion and a molecule's landing in its adsorbed state are assumed to have no barrier. An atom joins or leaves a solid, with no barrier, as a bare adatom. On a flat face a lone one usually lies well above the solid, so the last ligand may leave more easily at a real step or island. A metal atom can also do so with one of the face's O, as at a kink, and in a further run with one halogen. Either can give etching, which may or may not be real. Where DFT's layers of a compound film's own elements, or of Al or Zn, gather into islands, atoms also pass straight between those and the solids, which can speed etching as well as growth, though a step's values are a lone adatom's. Other atoms first have to leave theirs.", "simulation": "Our own mean-field rate equations, with 15 sites a nm² and nothing fitted to measurements, ran from the clean face for up to 100 cycles. Residues can go on building up for thousands, so even a growth that isn't marked as still changing may later fall, or stop. By-products never return, one with a metal, Si or B but no C or H leaves no faster than its vapour pressure in that functional allows (where it isn't also a reactant, and the calculated solids and 100 Pa of O2 can make it up; RPBE's is often many powers of ten above the others', and can give false etching), and the face keeps its structure. In a cycle, residues stay on top and block the face, and a solid that their chemical potentials favour is only noted. The precursor was also run by itself, on the steps that all its cycles on this face share, and once more with its metal's carbides, nitrides, oxides and phosphides free to grow and one atomic layer of the film within reach. Any carbon of its own can also become graphite, with no barrier, in a third such run, and in no other. In those three its own O, and its N except on a nitride, are crowded as its other fragments are. No other solid has a surface of its own, so the model can miss the growth of an oxide that ends a real window. The cycles ended sooner only where they repeated exactly, or were very slow to integrate. Any others are marked as still changing if their deposit varied by over 5% plus 0.005 atoms a nm² in the last 30, unless they swing. A swing's mean can depend on the time steps. Si or B that nothing takes up stays adsorbed, so its dose limits itself by assumption. Bare foreign adatoms that are under 1e-20 a site name no solid, unless the face also holds islands of them, or bare carbon chains.", "crowding": "A fragment's binding weakens as in DFT's layers of it, or of one with the same two or more atoms other than H, and steeply beyond the densest, which a small cell can make too sharp for a large ligand. Any other, and NH3, is raised by the layer's spreading pressure times its van der Waals footprint, and if it's volatile by at most its binding. Any attraction in DFT's layers is left out, unless single atoms gather into islands. A gas with a calculated vapour pressure counts as volatile above 1e-4 Pa, a sharp switch that can itself start or stop the growth. Only this cycle's own layers lend their curves, so another cycle on this face may crowd the same fragment differently. A molecule that may lie on top of the layer takes almost no room, so one that evaporates slowly can pile up past a layer. A metal complex's saddle is raised as its reactants are, and any other by the mean of its two sides. There are no hydrogen bonds between unlike species, so NH3 and H2O are hindered too much. In 5678 of our rev-vdW-DF2 calculations of a fragment or a saddle in a layer of another, made after this rule was chosen, the mean rise was 0.52 eV, and 0.80 eV by this rule, whose mean error was 0.50 eV (77% of the rises' mean size). 40% of those layers were of O, CO, Cl or F, and 75% on pure metals. A full layer can jam, since a step's products need their whole size in it, which can give a false lack of growth. Growth can be very sensitive to those sizes: making one residue 7% smaller cut one cycle's a hundredfold, and giving fragments that differ only in H their own sizes, in place of one, moved some onsets by over 200 K, in several functionals alike. The model also assumes that H crowds only H, that bare metal atoms crowd only each other, that a co-reactant's own O, N, halogen, Si, B, Al or Zn species crowd only each other (but for O beside a halide or oxide precursor), and that all the rest crowd each other. In DFT's layers those groups do crowd each other. The assumption stands in for a real layer's defects and for reactions on top of it, so the groups' amounts can add up to more than a real face holds. One further run has a single group. Where a layer was calculated in two cells, and its lone fragment binds more strongly in the wider one than in the narrower, that gain is left out, as is any smaller repulsion."}, "checks_against_measurements": ["This model missed our pass mark against published processes (70% of each outcome right, and temperatures within 50 K, better than guessing their median and 75% in order). So did an earlier version, whose cases guided its changes. It ran at its own doses, on flat faces, and is fitted to no case, but wasn't built blind to any. Growth counted, self-limited or not, at any temperature that the paper tried, unless one foreign solid stayed favoured. The figures are rev-vdW-DF2's. Its new cases are too few for a pass. Of 6 processes that grew the metal, it grew it in 3, but all of those are just old cases with one more dose. In 6 that grew an oxide or a nitride, it grew no metal, but nothing else either. For 7 precursors, its temperatures of decomposition were a mean 219 K from the published ones (42% of the absolute temperature; +162 K with its sign), or 120 K (23%; +40 K) if their carbon can become graphite, against 85 K for guessing their median. Many of the published ones are only upper bounds, and one is disputed. On the old cases, which are no test of the changes, it grew the metal in 19 of the 24 that did (RPBE in 4, and rev-vdW-DF2 in 2 if every adsorbate crowds every other), and wrongly in 3 of the 11 that didn't. It was off by 78 K (16%; +58 K) in 18 lowest reported temperatures of growth, against 47 K for guessing, and by 267 K (50%; +255 K) in 8 of decomposition, or 126 K (24%; +37 K) with graphite, against 86 K. Temperatures outside 50 to 650 °C count as those ends, and without graphite 9 of the 15 precursors didn't decompose below 650 °C. Most of the processes that grew the metal burn the ligands of Ru, Rh or Ir, and none confirms the model's growth from a chloride, or of a silicide or an aluminide.", "Against the tabulated enthalpies of 26 whole reactions of 12 precursors (halides, carbonyls and RuO₄), for each molecule of precursor, the mean absolute error was 1.57 eV (47% of the mean size) in rev-vdW-DF2, 1.59 (47%) in r²SCAN+rVV10, 1.94 (57%) in optB88-vdW and 1.76 (52%) in RPBE. Every one was too far uphill in every method, so the methods' spread doesn't show this error. VASP repeated three of them in all but RPBE, and was a further 0.05 to 0.36 eV uphill (2% to 13% of the error). In rev-vdW-DF2, 93 differences between them of over 0.3 eV (5.1 on average) were 15% off, and 95% had the right sign. So rev-vdW-DF2 missed our pass mark (0.5 eV and 15%). For 3 that burn two precursors' ligands, the mean absolute error was 5.53 eV (8.9% of the mean size) in rev-vdW-DF2, 4.46 (7.1%) in r²SCAN+rVV10, 5.67 (9.1%) in optB88-vdW and 4.88 (7.8%) in RPBE. So rev-vdW-DF2 missed our pass mark (the same).", "Against 15 barriers of small molecules on Ru, Rh, Ir and NiAl, derived from measurements (three are those of functionals that match molecular beams, one of them RPBE), the mean absolute error was 0.41 eV (46% of the mean size) in rev-vdW-DF2, 0.50 (55%) in r²SCAN+rVV10, 0.35 (39%) in optB88-vdW and 0.16 (18%) in RPBE. On average rev-vdW-DF2 put the 7 from the gas 0.56 eV (77%) too low, the 5 splittings on the surface 0.29 eV (31%) too low and the 3 recombinations 0.28 eV (22%) too high. In rev-vdW-DF2, 29 differences between them of over 0.2 eV (0.87 on average) were 58% off, and 86% had the right sign. So rev-vdW-DF2 missed our pass mark (0.2 eV and 25%, with differences under 50% off and 85% right in sign). RPBE met it. Trends between faces are barely tested. No measured case had a halogen, a precursor or a large ligand, or was on Mo or a silicide.", "Against 9 binding energies of H, O and small molecules on Ru, Rh and Ir, derived from measurements, the mean absolute error was 0.33 eV (29% of the mean size) in rev-vdW-DF2, 0.49 (43%) in r²SCAN+rVV10, 0.33 (29%) in optB88-vdW and 0.29 (25%) in RPBE. In rev-vdW-DF2, all of them were too strong. RPBE's error is mostly that of NH₃ and two alkanes, which it binds too weakly or not at all. In rev-vdW-DF2, 7 differences between them of over 0.2 eV (0.61 on average) were 25% off, and 100% had the right sign. So rev-vdW-DF2 missed our pass mark (0.2 eV and 25%, with differences under 50% off and 85% right in sign). Trends between faces are barely tested. No measured case had a halogen, a precursor or a large ligand, or was on Mo or a compound."], "this_network": {"fragments": 63, "steps": {"with a saddle": 85, "with no saddle on their lowest proposed path": 3, "with an estimated top": 2, "dropped, since a fragment of theirs falls apart by itself": 1}, "layers": 13}, "how_steps_are_given": "Each functional's list is the reaction energy and the barrier (electronic, in eV), and log10 of the rate constant per second at 200, 300 and 400 °C. All are for the bare face, and count from reactants that lie apart, so crowding changes them. A rate is the constant times each reactant's coverage, and a landing's is for one site at its dose's pressure. The bonds and the prefactor are rev-vdW-DF2's, and the prefactor goes with the electronic barrier at 300 °C. The lists of fastest steps rank only scissions, chosen transfers and desorption, and not additions or most other reverse steps, which may be faster.", "cycle": {"simulation": "rev-vdW-DF2's at 250 °C", "outcome": "unlimited growth, with solid Si favoured", "its last cycle's balance for each Rh atom, to two figures, without traces but with side reactions, which an endless supply of gas can make huge": "Rh(acac)(CO)2(g) → Rh(s) + 0.4 CH2CO(g) + 1.3 C2H2(g) + 3.6 CO(g) + 1.8 H2(g)", "route": "One closed route along that cycle's net flows, for one unit of Rh. Others run beside it, so its net reaction needn't be the balance. On balance this route takes up no SiH4.", "net": {"reaction": "Rh(acac)(CO)2(g) → Rh(s) + 3/2 C2H2(g) + 4 CO(g) + 2 H2(g)", "electronic energy, and free energy at 200, 300 and 400 °C with each gas at 1 bar, in eV": {"rev-vdW-DF2": [8.03, 2.73, 1.8, 0.86], "r²SCAN+rVV10": [8.67, 3.37, 2.44, 1.5], "optB88-vdW": [7.82, 2.52, 1.59, 0.65], "RPBE": [7.28, 1.98, 1.04, 0.11]}, "agreement": "The functionals agree on the sign at 300 °C, where they differ by up to 1.40 eV, or 82% of its mean size.", "by_other_methods": {"about": "Enthalpy at 298 K, partly from measurement. The gases and the solid's free atoms are in each method, in Gaussians, with rev-vdW-DF2's vibrations. The atoms condense by their elements' measured enthalpies of sublimation (CRC Handbook, 2000), and a compound forms from its elements in rev-vdW-DF2. It has no spin–orbit coupling, whose lowering of a heavy atom would put deposition further downhill. No rate or simulation uses it. Against the tabulated enthalpies of 12 reductions of gaseous halides and oxides by H₂, the mean absolute error was 0.46 eV (20% of the mean size) in ωB97M-V, 0.55 (23%) in ωB97M(2) and 0.35 (15%) in CCSD(T). So ωB97M-V missed our pass mark (0.5 eV and 15%). On the 26 reactions by which the slabs' methods were checked, the mean absolute error was 0.72 eV (21% of the mean size) in ωB97M-V, 0.85 (25%) in ωB97M(2) and 0.32 (9.4%) in CCSD(T). On the 3 that burn ligands, the mean absolute error was 1.68 eV (2.7% of the mean size) in ωB97M-V, 1.68 (2.7%) in ωB97M(2) and 0.32 (2.1%) in CCSD(T) (on the 1 that gave a value). No scored case had Rh or Ir.", "enthalpy_at_25_°C_eV": {"CCSD(T)": 5.59, "ωB97M-V": 5.53, "ωB97M(2)": 6.01}}}, "doses": [{"dose": "Rh(acac)(CO)2", "sum": "Rh(acac)(CO)2(g) → Rh(s) + 3/2 C2H2(g) + 4 CO(g) + 2 H2(g)", "steps": [{"step": "Rh(acac)(CO)2(g) → Rh(acac)(CO)2*", "rev-vdW-DF2": [-3.27, 0.0, 3.7, 3.7, 3.6], "r²SCAN+rVV10": [-3.95, 0.0, 3.7, 3.7, 3.6], "optB88-vdW": [-3.27, 0.0, 3.7, 3.7, 3.6], "RPBE": [-0.67, 0.0, 3.7, 3.1, 2.4]}, {"step": "Rh(acac)(CO)2* → Rh(CH3C(O)CHC(CH2)O)(CO)2* + H*", "rev-vdW-DF2": [-0.44, 0.35, 10.5, 10.9, 11.2], "r²SCAN+rVV10": [-0.55, 0.33, 10.7, 11.1, 11.4], "optB88-vdW": [-0.37, 0.43, 9.6, 10.2, 10.6], "RPBE": [-0.31, 0.42, 9.7, 10.3, 10.7], "bonds_at_the_saddle": "C–H 1.41 Å", "log10_prefactor": 14.0}, {"step": "Rh(CH3C(O)CHC(CH2)O)(CO)2* → Rh(CO)2* + CH3C(O)CHC(CH2)O*", "note": "Its top is the highest of several saddles.", "rev-vdW-DF2": [0.36, 1.0, 3.4, 5.2, 6.5], "r²SCAN+rVV10": [0.27, 1.09, 2.4, 4.4, 5.8], "optB88-vdW": [0.47, 1.01, 3.3, 5.2, 6.5], "RPBE": [0.46, 0.9, 4.5, 6.1, 7.3], "bonds_at_the_saddle": "Rh–O 2.11 Å", "log10_prefactor": 14.0}, {"step": "CH3C(O)CHC(CH2)O* → CH2C(O)CHC(CH2)O* + H*", "rev-vdW-DF2": [-0.4, 0.26, 10.7, 10.9, 11.1], "r²SCAN+rVV10": [-0.52, 0.2, 11.3, 11.4, 11.6], "optB88-vdW": [-0.29, 0.39, 9.3, 9.8, 10.2], "RPBE": [-0.12, 0.52, 7.9, 8.7, 9.2], "bonds_at_the_saddle": "C–H 1.44 Å", "log10_prefactor": 13.2}, {"step": "CH2C(O)CHC(CH2)O* → CH2C(O)CHC(CH)O* + H*", "rev-vdW-DF2": [0.54, 1.13, 3.2, 5.1, 6.4], "r²SCAN+rVV10": [0.63, 1.24, 2.0, 4.1, 5.5], "optB88-vdW": [0.62, 1.2, 2.4, 4.4, 5.8], "RPBE": [0.38, 0.99, 4.7, 6.3, 7.4], "bonds_at_the_saddle": "C–H 1.58 Å", "log10_prefactor": 15.0}, {"step": "CH2C(O)CHC(CH)O* → CH2C(O)CHCO* + CH*", "rev-vdW-DF2": [-0.68, 0.52, 7.8, 8.7, 9.4], "r²SCAN+rVV10": [-0.86, 0.52, 7.8, 8.7, 9.4], "optB88-vdW": [-0.59, 0.6, 7.0, 8.1, 8.8], "RPBE": [-0.45, 0.65, 6.4, 7.6, 8.4], "bonds_at_the_saddle": "C–C 1.82 Å", "log10_prefactor": 13.3}, {"step": "CH2C(O)CHCO* → CH2C(CH)O* + CO*", "rev-vdW-DF2": [-0.26, 0.82, 5.4, 6.9, 7.9], "r²SCAN+rVV10": [-0.28, 0.91, 4.4, 6.1, 7.3], "optB88-vdW": [-0.23, 0.81, 5.5, 7.0, 8.0], "RPBE": [-0.44, 0.6, 7.7, 8.8, 9.6], "bonds_at_the_saddle": "C–C 1.83 Å", "log10_prefactor": 14.1}, {"step": "CH2C(CH)O* → CH2C(C)O* + H*", "rev-vdW-DF2": [-0.1, 0.45, 10.3, 10.9, 11.4], "r²SCAN+rVV10": [-0.17, 0.56, 9.1, 10.0, 10.6], "optB88-vdW": [-0.02, 0.47, 10.1, 10.8, 11.3], "RPBE": [-0.04, 0.23, 12.6, 12.9, 13.1], "bonds_at_the_saddle": "C–H 1.55 Å", "log10_prefactor": 14.9}, {"step": "Rh(CO)2* → Rh(CO)* + CO*", "rev-vdW-DF2": [0.16, 0.29, 10.0, 10.6, 11.0], "r²SCAN+rVV10": [0.25, 0.35, 9.4, 10.1, 10.5], "optB88-vdW": [0.13, 0.24, 10.6, 11.0, 11.4], "RPBE": [0.0, 0.12, 11.8, 12.0, 12.2], "bonds_at_the_saddle": "Rh–O 3.14 Å", "log10_prefactor": 13.1}, {"step": "CH2C(C)O* → CH2CO* + C*", "rev-vdW-DF2": [-0.29, 0.55, 8.4, 9.3, 10.0], "r²SCAN+rVV10": [-0.39, 0.65, 7.3, 8.5, 9.3], "optB88-vdW": [-0.27, 0.54, 8.5, 9.4, 10.1], "RPBE": [-0.27, 0.39, 10.1, 10.8, 11.2], "bonds_at_the_saddle": "C–C 1.99 Å", "log10_prefactor": 14.2}, {"step": "CH2CO* → CHCO* + H*", "rev-vdW-DF2": [-0.17, 0.5, 9.6, 10.3, 10.8], "r²SCAN+rVV10": [-0.14, 0.56, 8.9, 9.7, 10.3], "optB88-vdW": [-0.12, 0.55, 9.0, 9.8, 10.4], "RPBE": [-0.26, 0.4, 10.6, 11.2, 11.6], "bonds_at_the_saddle": "C–H 1.54 Å", "log10_prefactor": 14.7}, {"step": "CHCO* → CO* + CH*", "rev-vdW-DF2": [-1.19, 0.24, 11.0, 11.4, 11.7], "r²SCAN+rVV10": [-1.33, 0.2, 11.4, 11.8, 12.0], "optB88-vdW": [-1.13, 0.32, 10.1, 10.7, 11.0], "RPBE": [-1.11, 0.31, 10.2, 10.8, 11.1], "bonds_at_the_saddle": "C–C 1.59 Å", "log10_prefactor": 13.5}, {"step": "Rh(CO)* → Rh* + CO*", "rev-vdW-DF2": [0.14, 0.35, 9.2, 9.9, 10.3], "r²SCAN+rVV10": [0.17, 0.31, 9.6, 10.2, 10.6], "optB88-vdW": [0.18, 0.34, 9.3, 9.9, 10.4], "RPBE": [0.25, 0.42, 8.5, 9.3, 9.8], "bonds_at_the_saddle": "Rh–C 2.54 Å", "log10_prefactor": 12.9}, {"step": "CO* → CO(g)", "times": "4", "rev-vdW-DF2": [2.1, 2.1, -5.7, -1.9, 0.7], "r²SCAN+rVV10": [2.3, 2.3, -7.8, -3.7, -0.8], "optB88-vdW": [2.0, 2.0, -4.6, -1.0, 1.5], "RPBE": [1.58, 1.58, -0.2, 2.7, 4.6], "log10_prefactor": 16.6}, {"step": "C* + H* → CH*", "rev-vdW-DF2": [-0.28, 0.74, 5.5, 6.9, 7.8], "r²SCAN+rVV10": [-0.17, 0.82, 4.7, 6.2, 7.3], "optB88-vdW": [-0.35, 0.74, 5.5, 6.9, 7.9], "RPBE": [-0.37, 0.73, 5.6, 7.0, 8.0], "bonds_at_the_saddle": "C–H 1.61 Å", "log10_prefactor": 13.4}, {"step": "2 CH* → C2H2*", "times": "3/2", "rev-vdW-DF2": [0.46, 1.14, 0.6, 2.8, 4.3], "r²SCAN+rVV10": [0.57, 1.21, -0.1, 2.1, 3.7], "optB88-vdW": [0.4, 1.13, 0.7, 2.9, 4.4], "RPBE": [0.4, 1.13, 0.8, 2.9, 4.4], "bonds_at_the_saddle": "C–C 2.31 Å", "log10_prefactor": 12.8}, {"step": "C2H2* → C2H2(g)", "times": "3/2", "rev-vdW-DF2": [2.86, 2.86, -13.0, -7.8, -4.2], "r²SCAN+rVV10": [3.15, 3.15, -16.1, -10.4, -6.4], "optB88-vdW": [2.71, 2.71, -11.5, -6.6, -3.1], "RPBE": [2.1, 2.1, -5.0, -1.2, 1.5], "log10_prefactor": 17.3}, {"step": "2 H* → H2*, with no saddle by assumption", "times": "2", "note": "Many starts of H2* fell apart as they relaxed on the learned potential PET-MAD, so the simulation lets it split and rejoin with no saddle, beside any path that has one. DFT didn't test that.", "reaction_energy_eV": {"rev-vdW-DF2": 0.57, "r²SCAN+rVV10": 0.62, "optB88-vdW": 0.53, "RPBE": 0.53}}, {"step": "H2* → H2(g)", "times": "2", "rev-vdW-DF2": [0.47, 0.47, 9.4, 10.2, 10.7], "r²SCAN+rVV10": [0.65, 0.65, 7.4, 8.6, 9.3], "optB88-vdW": [0.39, 0.39, 10.3, 10.9, 11.3], "RPBE": [0.22, 0.22, 12.0, 12.3, 12.6], "log10_prefactor": 14.3}, {"step": "Rh* → Rh(s)", "reaction_energy_eV": {"rev-vdW-DF2": -1.55, "r²SCAN+rVV10": -1.62, "optB88-vdW": -1.47, "RPBE": -1.36}}]}]}, "competing_reactions": {"fastest_steps_of_each_reactant_and_ligand": {"Rh(acac)(CO)2*": [{"step": "Rh(acac)(CO)2* → Rh(acac)(CO)* + CO*", "rev-vdW-DF2": [-0.12, 0.24, 10.6, 11.0, 11.3], "r²SCAN+rVV10": [-0.1, 0.23, 10.6, 11.1, 11.4], "optB88-vdW": [-0.08, 0.25, 10.5, 10.9, 11.3], "RPBE": [-0.17, 0.24, 10.6, 11.0, 11.3], "bonds_at_the_saddle": "Rh–C 2.66 Å", "log10_prefactor": 13.1}, {"step": "Rh(acac)(CO)2* → Rh(CH3C(O)CHC(CH2)O)(CO)2* + H*", "values": "as above"}, {"step": "Rh(acac)(CO)2* → Rh(CO)2* + acac*", "note": "Its top is the highest of several saddles.", "rev-vdW-DF2": [0.21, 0.96, 3.4, 5.1, 6.4], "r²SCAN+rVV10": [0.13, 0.95, 3.4, 5.2, 6.4], "optB88-vdW": [0.35, 0.98, 3.1, 4.9, 6.2], "RPBE": [0.41, 0.9, 4.0, 5.6, 6.8], "bonds_at_the_saddle": "Rh–O 2.63 Å", "log10_prefactor": 13.6}, {"step": "Rh(acac)(CO)2* → Rh(acac)(CO)2(g)", "rev-vdW-DF2": [3.27, 3.27, -15.3, -9.2, -5.0], "r²SCAN+rVV10": [3.95, 3.95, -22.5, -15.2, -10.1], "optB88-vdW": [3.27, 3.27, -15.3, -9.3, -5.0], "RPBE": [0.67, 0.67, 12.4, 13.1, 13.1], "log10_prefactor": 19.5}], "acac*": [{"step": "acac* → CH3C(O)CHC(CH2)O* + H*", "rev-vdW-DF2": [-0.29, 0.39, 10.5, 11.1, 11.4], "r²SCAN+rVV10": [-0.41, 0.32, 11.2, 11.6, 11.9], "optB88-vdW": [-0.25, 0.46, 9.8, 10.4, 10.9], "RPBE": [-0.26, 0.43, 10.1, 10.7, 11.2], "bonds_at_the_saddle": "C–H 1.42 Å", "log10_prefactor": 14.5}], "CO*": [{"step": "CO* → CO(g)", "values": "as above"}, {"step": "CO* → C* + O*", "rev-vdW-DF2": [0.96, 2.8, -16.9, -11.8, -8.2], "r²SCAN+rVV10": [0.79, 2.83, -17.2, -12.1, -8.4], "optB88-vdW": [1.0, 2.84, -17.4, -12.2, -8.5], "RPBE": [1.24, 3.04, -19.5, -13.9, -10.0], "bonds_at_the_saddle": "C–O 1.86 Å", "log10_prefactor": 12.8}]}, "the_precursor_alone": {"about": "One dose and purge of the precursor on the clean face at 400 °C, in rev-vdW-DF2's simulation.", "gases_given_off_less_taken_up_per_nm2": {"CO(g)": 180, "H2(g)": 93, "C2H2(g)": 57, "Rh(acac)(CO)2(g)": -51, "CH2CO(g)": 30}, "left_on_each_nm2": {"C2*": 4.8, "C*": 1.1, "CHC*": 0.07}, "one_of_its_routes": "Rh(acac)(CO)2(g) → Rh(s) + CH2CO(g) + C2H2(g) + 3 CO(g) + 3/2 H2(g)", "steps": [{"step": "Rh(acac)(CO)2(g) → Rh(acac)(CO)2*", "values": "as above"}, {"step": "Rh(acac)(CO)2* → Rh(CH3C(O)CHC(CH2)O)(CO)2* + H*", "values": "as above"}, {"step": "Rh(CH3C(O)CHC(CH2)O)(CO)2* → Rh(CO)2* + CH3C(O)CHC(CH2)O*", "values": "as above"}, {"step": "CH3C(O)CHC(CH2)O* → CH2C(O)CHC(CH2)O* + H*", "values": "as above"}, {"step": "CH2C(O)CHC(CH2)O* → CH2C(O)CHC(CH)O* + H*", "values": "as above"}, {"step": "CH2C(O)CHC(CH)O* → CH2C(O)CHCO* + CH*", "values": "as above"}, {"step": "CH2C(O)CHCO* → CH2C(CH)O* + CO*", "values": "as above"}, {"step": "CH2C(CH)O* → CH2C(C)O* + H*", "values": "as above"}, {"step": "Rh(CO)2* → Rh(CO)* + CO*", "values": "as above"}, {"step": "CH2C(C)O* → CH2CO* + C*", "values": "as above"}, {"step": "CH2CO* → CH2CO(g)", "rev-vdW-DF2": [1.78, 1.78, -0.5, 2.7, 4.9], "r²SCAN+rVV10": [2.08, 2.08, -3.7, 0.0, 2.6], "optB88-vdW": [1.71, 1.71, 0.2, 3.3, 5.4], "RPBE": [0.81, 0.81, 9.8, 11.2, 12.1], "log10_prefactor": 18.3}, {"step": "Rh(CO)* → Rh* + CO*", "values": "as above"}, {"step": "CO* → CO(g)", "times": "3", "values": "as above"}, {"step": "C* + H* → CH*", "values": "as above"}, {"step": "2 CH* → C2H2*", "values": "as above"}, {"step": "C2H2* → C2H2(g)", "values": "as above"}, {"step": "2 H* → H2*", "times": "3/2", "rev-vdW-DF2": [0.57, 0.59, 7.6, 8.9, 9.8], "r²SCAN+rVV10": [0.62, 0.63, 7.1, 8.5, 9.4], "optB88-vdW": [0.53, 0.57, 8.1, 9.3, 10.1], "RPBE": [0.53, 0.55, 8.1, 9.3, 10.1], "bonds_at_the_saddle": "H–H 1.17 Å", "log10_prefactor": 14.1}, {"step": "H2* → H2(g)", "times": "3/2", "values": "as above"}, {"step": "Rh* → Rh(s)", "values": "as above"}]}, "by_thermodynamics": {"about": "Each reactant's most favourable overall reaction by itself or with the film, whatever its rate, among the calculated solids and this network's gases, by rev-vdW-DF2's free energy at 300 °C.", "Rh(acac)(CO)2": {"reaction": "Rh(acac)(CO)2(g) → Rh(s) + 13/4 C(s) + 2 CO2(g) + 7/4 CH4(g)", "electronic energy, and free energy at 200, 300 and 400 °C with each gas at 1 bar, in eV": {"rev-vdW-DF2": [-2.56, -4.16, -4.47, -4.76], "r²SCAN+rVV10": [-2.56, -4.16, -4.46, -4.75], "optB88-vdW": [-2.48, -4.07, -4.38, -4.67], "RPBE": [-2.2, -3.8, -4.1, -4.4]}, "agreement": "The functionals agree on the sign at 300 °C, where they differ by up to 0.37 eV, or 9% of its mean size."}, "SiH4": {"reaction": "2 Rh(s) + SiH4(g) → Rh2Si(s) + 2 H2(g)", "electronic energy, and free energy at 200, 300 and 400 °C with each gas at 1 bar, in eV": {"rev-vdW-DF2": [-2.31, -2.84, -2.94, -3.04], "r²SCAN+rVV10": [-2.44, -2.97, -3.07, -3.17], "optB88-vdW": [-2.1, -2.63, -2.73, -2.83], "RPBE": [-2.12, -2.65, -2.75, -2.85]}, "agreement": "The functionals agree on the sign at 300 °C, where they differ by up to 0.34 eV, or 12% of its mean size."}}, "decomposition_in_the_gas": {"method": "Single points in Gaussian bases in our DFT code, on PBE0-D3(BJ) structures, for the single steps that a search with the learned potential OrbMol-v2 found likeliest. Saddles have transition-state theory's rates, and bonds that break without one a ceiling, from rejoining at every collision. The rates are for 10 Pa of the vapour in 100 Pa of N2, and are forward ones alone, so less is lost where the products rejoin. Surfaces, chains and routes of several steps aren't counted, and can be far faster. Against 5 measured rates of silanes' and aluminium alkyls' eliminations at high pressure, the rates were off by a mean factor of 18.1 in ωB97M-V, 19.8 in PBE0-D3(BJ) and 86.0 in r²SCAN-D4. As free-energy barriers, in ωB97M-V, 8 differences between them of over 0.2 eV (0.68 on average) were 29% off, and 100% had the right sign. So ωB97M-V missed our pass mark (tenfold, with differences under 50% off and 85% right in sign). No transition metal's rate was checked, nor the slowing at low pressure. These rates aren't in the simulation.", "Rh(acac)(CO)2": {"no_result": "It isn't given here."}, "SiH4": {"fastest_at_400_°C": "SiH4 → SiH2 + H2", "doubts": ["This molecule is one of the check's. At 837 °C and high pressure, ωB97M-V's rate for single molecules is 7.4 times too slow."], "log10 of the calculated channels' forward rate per second at 200, 300 and 400 °C": {"ωB97M-V": [-13.9, -9.4, -6.3], "PBE0-D3(BJ)": [-14.8, -10.2, -6.9], "r²SCAN-D4": [-15.2, -10.5, -7.2], "ωB97M(2)": [-14.9, -10.2, -7.0], "CCSD(T)": [-14.4, -9.8, -6.7]}}}}, "simulated_growth": {"about": "Simulated every 25 °C. Growth is the metal's atoms a nm² in the last cycle, and counts from 0.15. It's unlimited, as in chemical vapour deposition, if it's over 30 or if a dose of the precursor by itself still deposits over a quarter as much after 200 to 1,900 s of it, on the shared steps, which lack any traps or routes that this cycle's add. That deposit may then still be changing, by tenfold or more. What one reactant deposits otherwise is named at about that share, and etching is a net loss of the metal. Such rates assume an endless supply of gas. Self-limited growth needn't be saturated, since the cycle may clear the residues that stop a reactant by itself. A window is where growth is self-limited, the metal's share of the deposit is within 9 at.% of the film's, the precursor doesn't go on depositing with its residues, and no foreign solid is named. One is named only if it's favoured at the end of every dose (in unlimited growth, of the precursor's), among the elements and the incomplete set of compounds, nearly all binary, that were calculated. The face also has to hold over one atom a nm² of each of its foreign elements, even if only in whole ligands, so a solid may be favoured within a window too. Of several, the one that gains most for each of its atoms is named, though another may be more stable. All four functionals put every checked deposition from a halide, a carbonyl or RuO4 too far uphill, by about half of its enthalpy's mean size, so a lack of growth, or etching, may be false even where they agree.", "doubt": "The precursor's carbon has no sink in the model's main runs, so any that stays shuts the face, and limits the growth by assumption. A lack of deposition by the precursor alone, or a window's upper end, is therefore no sign that it's stable. In the other limit, if its carbon can also become graphite with no barrier, which may be too easy, the precursor alone first goes on depositing at 150 °C in rev-vdW-DF2. Only bare C atoms and chains become graphite, so any other fragments can jam the face, and delay that by over 100 K. Near or below the simulated amounts of CHC*, DFT's layers rebuild the face or react, so their saturation is unsure, and a real face may go on reacting.", "rev-vdW-DF2": {"outcomes": {"50 to 225 °C": "no growth of Rh, with solid Si favoured", "250 to 650 °C": "unlimited growth, with solid Si favoured"}, "°C": [100, 150, 200, 250, 300, 350, 400], "Rh in a cycle": [0.013, 0, 0.034, 0.32, 1.6, 11, 46], "Rh from the precursor alone, with no sink for its carbon": [0.0079, 0, 0.009, 0.26, 1.7, 11, 47], "Rh from the precursor alone, if its residues can form solids, and its carbon graphite, with no barrier": [0.013, 1.1, 26, 460, 4900, 30000, 100000], "C left in broken ligands by its first dose": [5.2, 6.8, 14, 12, 11, 11, 11], "at_225_°C_where_the_cycles_give_no_growth": {"left_on_each_nm2": {"Si*": 16, "CHC*": 4.4, "CH*": 1.1, "C2*": 0.81}, "most_limiting_step": "C2H2* → C2H2(g), in the dose and purge of SiH4. Its barrier on the bare face is 2.86 eV. Made ten times faster both ways, it raises the growth a few cycles later from 0.14 to 0.65, the most of 16 tried that pile up no residue. Over the last 20 of 200 more cycles the mean growth is 0.65 with that haste, and 0.14 without."}}, "r²SCAN+rVV10": {"outcomes": {"50 to 75 °C": "no growth of Rh, with solid Rh3Si4 favoured", "100 to 250 °C": "no growth of Rh, with solid Si favoured", "275 to 650 °C": "unlimited growth, with solid Si favoured"}, "°C": [100, 150, 200, 250, 300, 350, 400], "Rh in a cycle": [0, 0, 0, 0.087, 0.42, 2.2, 14], "Rh from the precursor alone, with no sink for its carbon": [0, 0.029, 0, 0.042, 0.4, 2.4, 14], "Rh from the precursor alone, if its residues can form solids, and its carbon graphite, with no barrier": [0.0082, 0.077, 3.3, 69, 860, 7000, 40000], "C left in broken ligands by its first dose": [8.6, 6.2, 9.4, 14, 12, 12, 12], "at_250_°C_where_the_cycles_give_no_growth": {"left_on_each_nm2": {"Si*": 17, "CHC*": 4.5, "C2*": 1.0, "CH*": 0.88}, "most_limiting_step": "C2H2* → C2H2(g), in the dose and purge of SiH4. Its barrier on the bare face is 3.15 eV. Made ten times faster both ways, it raises the growth a few cycles later from 0.087 to 0.47, the most of 16 tried that pile up no residue. Over the last 20 of 200 more cycles the mean growth is 0.47 with that haste, and 0.087 without."}}, "optB88-vdW": {"outcomes": {"50 to 175 °C": "no growth of Rh, with solid Si favoured", "200 to 650 °C": "unlimited growth, with solid Si favoured"}, "°C": [100, 150, 200, 250, 300, 350, 400], "Rh in a cycle": [0.014, 0.0061, 0.33, 2.7, 22, 140, 510], "Rh from the precursor alone, with no sink for its carbon": [0.021, 0, 0.16, 2.5, 22, 140, 510], "Rh from the precursor alone, if its residues can form solids, and its carbon graphite, with no barrier": [0.02, 2.9, 15, 160, 2500, 26000, 120000], "still_changing_in_the_last_cycle": "100 °C", "earlier_cycles_that_did_grow_where_the_last_doesn't,_if_ten_or_more": {"125 °C": 11}, "C left in broken ligands by its first dose": [9.2, 9.7, 15, 12, 11, 10, 10], "at_175_°C_where_the_cycles_give_no_growth": {"left_on_each_nm2": {"Si*": 16, "CH3C*": 5.5, "CHC*": 1.3, "CH*": 0.59}, "most_limiting_step": "C2H2* → C2H2(g), in the dose and purge of SiH4. Its barrier on the bare face is 2.71 eV. Made ten times faster both ways, it raises the growth a few cycles later from 0.058 to 0.18, the most of 16 tried that pile up no residue. Over the last 20 of 200 more cycles the mean growth is 0.18 with that haste, and 0.058 without."}}, "RPBE": {"outcomes": {"50 to 100 °C": "no growth of Rh, with solid Rh3Si4 favoured", "125 to 650 °C": "no growth of Rh, with solid Si favoured"}, "°C": [100, 150, 200, 250, 300, 350, 400], "Rh in a cycle": [0, 0, 0, 0, 0, 0, 0], "Rh from the precursor alone, with no sink for its carbon": [0.0064, 0, 0, 0, 0, 0, 0], "Rh from the precursor alone, if its residues can form solids, and its carbon graphite, with no barrier": [0.021, 0.55, 3.9, 23, 150, 210, 120], "C left in broken ligands by its first dose": [1.8, 1.8, 2.5, 3.0, 2.8, 2.6, 2.5], "at_400_°C_where_the_cycles_give_no_growth": {"left_on_each_nm2": {"Si*": 16, "C*": 3.9, "C2*": 0.12}, "most_limiting_step": "The face is still slowly filling with C, of which the doses remove less than they bring."}}, "rev-vdW-DF2, if every adsorbate crowds every other": {"50 to 125 °C": "no growth of Rh, with solid RhSi favoured", "150 to 175 °C": "no growth of Rh, with solid C favoured", "200 to 650 °C": "no growth of Rh, with solid RhSi favoured"}}, "one_simulated_cycle": {"about": "Cycle 100 of rev-vdW-DF2's simulation at 250 °C, on each nm². Only the largest amounts are given.", "doses": [{"dose": "Rh(acac)(CO)2", "gases_given_off_less_taken_up": {"CO(g)": 1.1, "Rh(acac)(CO)2(g)": -0.32, "H2(g)": 0.29, "C2H2(g)": 0.29, "CH2CO(g)": 0.13}, "left_after_its_purge": {"Si*": 16, "CHC*": 4.1, "C2*": 1.2, "CH*": 1.0, "CH3C*": 0.12, "C*": 0.065}}, {"dose": "SiH4", "gases_given_off_less_taken_up": {"H2(g)": 0.28, "C2H2(g)": 0.12}, "left_after_its_purge": {"Si*": 16, "CHC*": 3.6, "C2*": 1.7, "CH*": 1.0, "C*": 0.11}}]}, "simulated_window_up_to_400_°C": {"rev-vdW-DF2": "none", "r²SCAN+rVV10": "none", "optB88-vdW": "none", "RPBE": "none", "agreement": "No functional has one.", "rev-vdW-DF2, if every adsorbate crowds every other": "none"}}